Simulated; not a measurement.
{"formula": "Mn2As", "space_group": "P4/nmm", "property": "altermagnetism and spin splitting", "method": {"name": "r²SCAN", "program": "dft", "known_error": "Its classing of a given order agreed with a second analysis for all 137 antiferromagnets in our tests, so it is as sure as the calculated order and structure."}, "notes": ["The remaining notes are on the crystal's structure and ground state.", "r²SCAN can give a metal moments that are too large, or that the real one lacks, and can choose the wrong order.", "r²SCAN's large moments on Mn made several metals' volumes over 5% too large in our tests."], "caution": "The crystal's structure or ground state is in some doubt; see the notes after the results.", "structure": {"origin_choice": 2, "cell": {"a": 3.868, "c": 6.293}, "sites": [["Mn", "2a", 0.75, 0.25, 0], ["Mn", "2c", 0.25, 0.25, 0.328], ["As", "2c", 0.25, 0.25, 0.7322]], "relaxed_in": "r²SCAN", "starting_structure": "a measured one from the Crystallography Open Database"}, "values": {"is_altermagnet": false, "largest_spin_moment_within_a_sphere_μB": 3.99}, "measured": ["Measured: ordered moment 3.7 μB (Cu2Sb (C38) type, for Mn, 298 K, A site, neutron diffraction).", "Measured: ordered moment 3.7 μB (for Mn, site I, neutron diffraction).", "Measured: ordered moment 3.5 μB (tetragonal, for Mn, 290 K, Mn II site)."], "ground_state": {"method": "r²SCAN", "program": "dft", "energy_above_hull_meV_per_atom": 0, "magnetic_order": "antiferromagnetic", "kind_of_order_is_decided_in_this_method": false}, "notes_on_the_results": {"notes": ["In the calculated order, spins are parallel out to 2.73 Å, and opposed in all of the Mn1–Mn2 pairs at 2.83 Å and in all of the Mn2–Mn2 pairs at 3.49 Å. An element's sites are numbered as they come in the structure. The real crystal's pattern can be another.", "It isn't an altermagnet, since a translation takes one spin's atoms to the other's, which makes the two spins' bands the same at every k-point. None of the orders that were searched is one.", "The remaining notes are on the crystal's structure and ground state.", "Its volume ends 6% larger than in the measured structure from which it began, which is beyond the usual error.", "The magnetic order is undecided, since the lowest states are too close to rank with confidence."]}}